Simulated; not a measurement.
{"material": "amorphous SiO₂/largely crystalline HfO₂ with an oxide layer of 50% Mg and 50% Tm, at 3.6×10¹⁴ cations/cm²", "family": "thinner and thicker dipole layers between amorphous silica and largely crystalline hafnia", "design": {"dopant": "Mg", "codopant": "Tm", "share": 50, "cations": 4}, "added_cations_1e14_per_cm2": {"Mg": 1.81, "Tm": 1.81}, "method": "Learned potentials made this structure. NEP89 quenched the two films, and PET-MAD relaxed them, and then, with every mass set to 25 u, melted the middle of the stack at 5000 K, held it at 3200 K for 4.5 ps, cooled it to 1400 K in 9 ps and then to 100 K, and relaxed it. r²SCAN in our DFT code at 500 eV (PAW, Γ point, dipole correction) then relaxed it for up to 12 steps, towards 0.12 eV/Å. Atoms tagged 0 stayed where the potentials put them, and those tagged 2 moved as one body. The undoped stacks' and crystalline oxides' values were calculated beforehand in our DFT code, with the same PAW files. A threshold shift is the vacuum step of a blank, which is the same stack with a layer of HfO₂, less this stack's. The learned potential is poor for open 4f shells, so it melted Lu in place of Tm, and only the DFT relaxation tells the two apart. There Tm is trivalent, with its 4f electrons held in the core, so their levels are left out of the gap. The blank's layer has as many cations as this one. What HSE06 adds to the blank is taken from a blank with eight. No cell was tested for whether bonds still join the silica to the hafnia.", "check_against_measurements": "At this dose the method failed its check. With La, Al and Y, mean shifts from the blank were 0.165 V off, where predicting no shift gives 0.166, though the three came out in the measured order. From the stack with no layer, which wasn't the check's zero, they were 0.05 V off. The measured values were interpolated or scaled from other doses, and the other elements and quantities are unchecked at this one. Measured with Mg alone, in other stacks: −0.2 V (Ritzenthaler et al., ICICDT 2015) and −0.5 V (Sato et al., VLSI Symposium 2008), both at unknown doses. No measured shift was compared for Tm.", "limits": "There is no silicon channel, gate metal or fixed charge, and the layer was put at the interface by hand. The potentials have no explicit long-range electrostatics. PET-MAD's energies favour large dipoles more than r²SCAN's do, so it probably exaggerates differences between layers. The slab's free faces can set its gap. The melt's height is fixed by an assumed volume for each oxide, which the added thickness mostly repeats.", "note": "This is one small glass. Its step scatters from glass to glass by 0.6 to 1.2 V, depending on the layer, so only the mean of many is a prediction. A state's shares are as our DFT code divides it among the atoms, and another division would give other shares.", "caution": "Some of these results are doubtful; see the notes after them.", "zero_of_the_shifts": "The blank only adds HfO₂ to HfO₂, which should shift nothing, yet its vacuum step lies 0.21 ± 0.05 V from that of the stack with no layer, for an unknown cause. So the zero of these shifts is unsure by about that much, and those from the blank were mostly more negative than the measured ones.", "threshold_shift_of_all_cells_V": {"mean": -0.26, "standard_error": 0.084, "cells": 127, "mean_from_the_stack_with_no_layer": -0.047}, "r2SCAN": {"vacuum_step_hafnia_less_silica_eV": -2.11, "slab_gap_eV": 3.705, "highest_filled_state_shares": {"O": 0.94, "Si": 0.04, "Hf": 0.0, "Mg": 0.01, "Tm": 0.0}, "lowest_empty_state_shares": {"O": 0.39, "Si": 0.0, "Hf": 0.61, "Mg": 0.0, "Tm": 0.0}, "threshold_shift_V": 1.303, "largest_force_left_eV_per_angstrom": 0.474, "dopants": {"Mg": {"effective_coordination_number": 3.97, "oxygen_bond_angstrom": 2.01, "share_of_its_oxygens_on_Si": 0.38, "share_of_its_oxygens_on_Hf": 0.75}, "Tm": {"effective_coordination_number": 4.98, "oxygen_bond_angstrom": 2.183, "share_of_its_oxygens_on_Si": 0.27, "share_of_its_oxygens_on_Hf": 0.82}}, "Si_O_Si_bridges": 44, "oxygens_on_one_Si": 8, "O_O_bonds": 0}, "HSE06_on_that_structure": {"vacuum_step_hafnia_less_silica_eV": -2.259, "slab_gap_eV": 4.791}, "structure_from_the_learned_potentials": {"cell_angstrom": [10.5, 10.5, 28.0], "elements": "O Si Si O O Si Si O O Si O O Si O O O O O Si O O O O O O O O O Si O O Si O O O Si Si O O O Si O O O Si O O Si O O Si Si Si O Si O O O O Si O O Si Si Si O Si Si O O O O Hf Hf O Hf Hf O O O Hf Hf O O O O O O O O O O Hf O O O Hf Hf Hf O O O O O O Hf O Hf O O O O O O O O O Hf Hf Hf O O O Hf O O O Hf O O Hf Hf Hf O O Hf O O Hf O O Hf O Hf Mg Tm O O O Mg Tm O O", "tags": "100010111110100100110000101010101110111100001000010111000110101000100110121112112212122212122221121221112221121211222221211111121211212222111122111111111", "positions_angstrom": [[10.314, 0.232, 9.963], [2.773, 7.508, 6.324], [5.548, 6.995, 7.128], [3.584, 1.217, 8.069], [2.32, 1.405, 10.289], [3.217, 6.475, 8.834], [10.461, 4.227, 10.493], [0.628, 1.135, 12.236], [4.181, 10.194, 10.189], [4.274, 10.019, 11.802], [8.097, 2.543, 9.463], [2.497, 7.604, 7.924], [3.489, 2.026, 13.719], [8.548, 8.969, 6.166], [0.393, 4.509, 6.903], [2.503, 6.342, 15.021], [6.854, 7.806, 7.64], [10.115, 5.268, 9.266], [3.745, 1.132, 9.63], [3.134, 8.86, 12.041], [9.142, 8.653, 8.736], [6.147, 5.694, 6.367], [2.276, 0.732, 5.937], [8.913, 0.657, 7.703], [1.324, 4.668, 11.274], [10.33, 0.14, 5.559], [0.24, 2.737, 9.968], [8.212, 4.478, 7.61], [0.742, 1.359, 10.671], [4.796, 1.503, 5.787], [3.917, 4.488, 16.644], [2.027, 4.667, 6.856], [2.942, 6.833, 10.374], [8.364, 10.108, 12.598], [4.964, 2.109, 10.064], [0.05, 9.358, 9.157], [5.233, 3.687, 9.807], [2.725, 3.006, 12.666], [5.867, 9.994, 12.072], [1.374, 7.034, 12.522], [6.69, 4.342, 7.067], [7.545, 0.778, 5.443], [4.416, 7.71, 6.172], [2.776, 3.269, 6.447], [7.294, 0.235, 11.621], [5.593, 3.934, 8.21], [2.401, 5.958, 5.889], [9.656, 5.201, 7.718], [9.346, 6.672, 7.107], [7.356, 1.907, 11.902], [8.824, 0.057, 6.171], [2.867, 4.36, 11.729], [1.24, 7.112, 14.162], [0.957, 8.491, 10.258], [1.202, 10.078, 6.264], [2.55, 5.073, 8.345], [4.798, 6.534, 8.488], [9.078, 4.058, 11.39], [3.853, 4.296, 10.414], [6.364, 1.635, 6.2], [6.494, 4.135, 10.731], [6.475, 1.238, 7.782], [7.787, 3.155, 10.942], [3.366, 1.736, 6.554], [7.773, 1.135, 8.766], [0.888, 9.844, 7.855], [2.059, 7.843, 11.287], [8.456, 7.984, 7.432], [6.737, 3.186, 5.955], [3.648, 5.349, 12.74], [7.436, 0.109, 9.99], [1.851, 8.677, 5.671], [4.568, 3.626, 18.344], [4.582, 2.285, 22.131], [0.751, 7.087, 17.397], [7.974, 3.501, 18.335], [1.231, 8.717, 18.478], [2.83, 1.137, 22.555], [9.938, 0.794, 15.09], [2.591, 1.415, 14.99], [2.828, 10.203, 21.028], [6.334, 10.201, 21.026], [3.778, 0.677, 12.862], [4.581, 3.538, 20.55], [4.486, 10.452, 16.923], [6.333, 8.828, 22.496], [9.831, 8.827, 22.508], [8.092, 8.79, 20.545], [2.786, 10.081, 18.87], [2.829, 6.389, 22.557], [6.382, 10.127, 18.915], [4.581, 0.814, 20.74], [9.829, 4.948, 21.032], [8.081, 6.066, 20.737], [6.332, 1.136, 22.554], [1.212, 9.928, 16.84], [7.852, 8.626, 18.356], [4.581, 7.536, 22.128], [2.65, 6.15, 17.212], [1.073, 8.79, 20.545], [8.083, 3.54, 20.548], [9.833, 9.664, 18.796], [6.281, 7.415, 18.914], [5.986, 2.54, 17.396], [1.08, 0.817, 20.739], [2.828, 4.949, 21.035], [4.58, 6.063, 20.742], [1.198, 3.514, 18.456], [8.209, 4.444, 16.582], [6.332, 3.578, 22.502], [3.071, 2.306, 18.368], [8.083, 0.817, 20.736], [8.386, 1.653, 17.848], [8.271, 9.865, 16.635], [1.08, 3.539, 20.552], [2.827, 8.829, 22.496], [6.331, 6.388, 22.555], [8.083, 2.284, 22.13], [6.331, 4.95, 21.032], [4.159, 5.046, 14.613], [4.582, 8.788, 20.545], [6.873, 1.295, 15.169], [2.897, 7.568, 18.67], [6.491, 0.456, 16.912], [1.191, 8.666, 14.466], [9.812, 4.406, 18.806], [0.772, 1.861, 17.548], [8.082, 7.536, 22.128], [2.804, 4.835, 18.909], [9.827, 3.576, 22.506], [9.871, 0.494, 17.036], [2.702, 0.79, 17.103], [1.078, 7.537, 22.129], [6.321, 4.704, 18.801], [9.828, 6.384, 22.557], [9.831, 10.198, 21.03], [9.831, 1.133, 22.557], [1.078, 6.064, 20.741], [4.734, 8.597, 18.291], [4.619, 3.01, 14.372], [6.29, 8.689, 16.854], [9.899, 5.748, 16.538], [2.831, 3.578, 22.507], [1.08, 2.283, 22.134], [6.429, 3.191, 15.347], [6.465, 6.339, 16.91], [10.414, 6.309, 14.739], [8.53, 7.011, 17.354], [6.039, 5.234, 15.047], [8.244, 0.213, 14.363], [1.049, 0.148, 13.963], [1.105, 4.627, 16.822], [4.428, 7.031, 16.858]]}, "structure_after_r2SCAN": {"cell_angstrom": [10.5, 10.5, 28.0], "elements": "O Si Si O O Si Si O O Si O O Si O O O O O Si O O O O O O O O O Si O O Si O O O Si Si O O O Si O O O Si O O Si O O Si Si Si O Si O O O O Si O O Si Si Si O Si Si O O O O Hf Hf O Hf Hf O O O Hf Hf O O O O O O O O O O Hf O O O Hf Hf Hf O O O O O O Hf O Hf O O O O O O O O O Hf Hf Hf O O O Hf O O O Hf O O Hf Hf Hf O O Hf O O Hf O O Hf O Hf Mg Tm O O O Mg Tm O O", "tags": "100010111110100100110000101010101110111100001000010111000110101000100110121112112212122212122221121221112221121211222221211111121211212222111122111111111", "positions_angstrom": [[10.274, 0.242, 9.956], [2.773, 7.508, 6.324], [5.548, 6.995, 7.128], [3.584, 1.217, 8.069], [2.276, 1.262, 10.287], [3.217, 6.475, 8.834], [10.476, 4.221, 10.451], [0.482, 1.394, 12.159], [4.28, 10.249, 10.198], [4.337, 10.096, 11.816], [8.108, 2.538, 9.452], [2.497, 7.604, 7.924], [3.57, 2.26, 13.58], [8.548, 8.969, 6.166], [0.393, 4.509, 6.903], [2.43, 6.707, 14.848], [6.854, 7.806, 7.64], [10.115, 5.268, 9.266], [3.729, 1.144, 9.63], [3.151, 8.979, 12.036], [9.142, 8.653, 8.736], [6.147, 5.694, 6.367], [2.276, 0.732, 5.937], [8.913, 0.657, 7.703], [1.302, 4.749, 11.211], [10.33, 0.14, 5.559], [0.313, 2.785, 9.815], [8.212, 4.478, 7.61], [0.695, 1.408, 10.596], [4.796, 1.503, 5.787], [3.86, 5.028, 16.482], [2.027, 4.667, 6.856], [2.971, 6.911, 10.36], [8.426, 10.209, 12.644], [4.884, 2.182, 10.099], [0.05, 9.358, 9.157], [5.238, 3.731, 9.795], [2.82, 3.078, 12.404], [5.924, 9.939, 12.086], [1.292, 7.197, 12.42], [6.69, 4.342, 7.067], [7.545, 0.778, 5.443], [4.416, 7.71, 6.172], [2.776, 3.269, 6.447], [7.332, 0.156, 11.604], [5.593, 3.934, 8.21], [2.401, 5.958, 5.889], [9.656, 5.201, 7.718], [9.346, 6.672, 7.107], [7.395, 1.903, 11.9], [8.824, 0.057, 6.171], [2.859, 4.501, 11.595], [1.131, 7.4, 14.025], [1.008, 8.559, 10.21], [1.202, 10.078, 6.264], [2.55, 5.073, 8.345], [4.798, 6.534, 8.488], [9.119, 4.001, 11.379], [3.904, 4.468, 10.334], [6.364, 1.635, 6.2], [6.514, 4.13, 10.733], [6.475, 1.238, 7.782], [7.804, 3.156, 10.916], [3.366, 1.736, 6.554], [7.773, 1.135, 8.766], [0.888, 9.844, 7.855], [2.102, 7.949, 11.244], [8.456, 7.984, 7.432], [6.737, 3.186, 5.955], [3.515, 5.552, 12.606], [7.434, 0.098, 9.98], [1.851, 8.677, 5.671], [4.516, 4.167, 18.143], [4.486, 2.922, 21.885], [0.654, 7.621, 17.205], [7.874, 4.078, 18.123], [1.121, 9.287, 18.227], [2.735, 1.774, 22.309], [9.889, 1.385, 14.878], [2.579, 1.76, 14.811], [2.733, 10.839, 20.782], [6.238, 10.838, 20.78], [3.957, 0.84, 12.845], [4.486, 4.175, 20.303], [4.41, 11.003, 16.705], [6.238, 9.465, 22.25], [9.736, 9.464, 22.261], [7.997, 9.427, 20.299], [2.668, 10.672, 18.641], [2.734, 7.026, 22.31], [6.299, 10.743, 18.669], [4.486, 1.45, 20.494], [9.733, 5.584, 20.786], [7.985, 6.703, 20.49], [6.237, 1.773, 22.308], [1.119, 10.478, 16.563], [7.764, 9.203, 18.148], [4.485, 8.172, 21.882], [2.571, 6.713, 17.005], [0.978, 9.426, 20.299], [7.988, 4.177, 20.302], [9.769, 10.262, 18.589], [6.165, 8.019, 18.683], [5.945, 3.082, 17.223], [0.985, 1.454, 20.493], [2.732, 5.586, 20.788], [4.484, 6.7, 20.496], [1.146, 4.061, 18.23], [8.07, 4.97, 16.342], [6.237, 4.214, 22.256], [3.004, 2.881, 18.146], [7.988, 1.453, 20.49], [8.388, 2.277, 17.659], [8.196, 10.431, 16.519], [0.985, 4.175, 20.306], [2.732, 9.466, 22.25], [6.236, 7.025, 22.309], [7.988, 2.92, 21.884], [6.236, 5.587, 20.785], [4.082, 5.398, 14.455], [4.487, 9.425, 20.299], [6.949, 1.908, 14.966], [2.797, 8.168, 18.439], [6.423, 0.968, 16.624], [1.132, 8.953, 14.324], [9.723, 5.022, 18.533], [0.732, 2.4, 17.34], [7.987, 8.172, 21.881], [2.728, 5.419, 18.688], [9.731, 4.212, 22.26], [9.78, 1.086, 16.807], [2.62, 1.338, 16.92], [0.982, 8.173, 21.883], [6.225, 5.32, 18.559], [9.732, 7.021, 22.311], [9.736, 10.834, 20.784], [9.736, 1.769, 22.311], [0.983, 6.701, 20.495], [4.635, 9.186, 18.046], [4.584, 3.354, 14.267], [6.216, 9.252, 16.606], [9.786, 6.241, 16.43], [2.736, 4.215, 22.261], [0.985, 2.92, 21.888], [6.485, 3.784, 15.22], [6.361, 6.936, 16.652], [10.287, 6.666, 14.599], [8.424, 7.56, 17.16], [5.938, 5.734, 14.817], [8.319, 1.203, 13.83], [0.988, 0.447, 13.908], [1.047, 5.156, 16.622], [4.322, 7.618, 16.63]]}, "notes_on_the_results": {"known_limit": "Where our DFT code holds a lanthanide's 4f shell in the core, it uses pslibrary's PAW files with an added f projector. That projector was set by agreement with VASP, so a repeat in VASP isn't wholly independent. "}, "run_times": ["melt and quench of 2 cells with the learned potential PET-MAD, 64 runs (153 atoms): 1,889 to 3,567 s each on 4 vCPUs (AMD EPYC, Intel Xeon).", "r²SCAN relaxation in our DFT code, 128 runs (153 atoms): 100 to 646 s each on 16 vCPUs (AMD EPYC, Intel Xeon).", "HSE06 single point in our DFT code, 4 runs (153 atoms): 414 to 759 s each on 16 vCPUs (AMD EPYC)."]}